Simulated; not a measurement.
{"series": "Capture at the (+3/+2) level of O_i in 4H-SiC, alone and with a neighbouring defect", "what_changes": "the neighbour", "about": "These values are gathered from the members' own records, and the series may have further members that aren't given here. A pair of members is compared in the methods that have both. The methods disagree on it if two put it in opposite orders, each by more than any stated margin, and it's otherwise too close to tell if one is within that margin. Signs are counted likewise. A percentage is null where the mean size is within the margin. Agreement between methods doesn't show that they're right.", "quantities": [{"quantity": "the level above the valence band, in eV", "methods_and_checks": ["DFT, in supercells of 120 to 224 sites, with the screened hybrid HSE06, r²SCAN with 1/ε∞ of exact exchange (DD-r²SCAN), the middle-range hybrid HISS and plain r²SCAN. Each has its own band edges and its own curves, along the line between the two charges' minima. A small v is a vacancy. HSE06's levels passed their lab check, missing 55 measured ones, mostly in Si, Ge and GaN, by 0.13 eV on average (10% of the gap), while HISS's and r²SCAN's failed it. HSE06's differences within a host missed by 0.14 eV, nearly their own mean size, its only three in oxides were about 0.4 eV too shallow, and no gate oxide or silicon nitride was checked."], "members": [{"member": "Si_C–O_i", "note": "It lies on the quasi-cubic site of C. +3 is never the stable charge. It's outside the gap in r²SCAN.", "HSE06": 0.09, "DD-r²SCAN": 0.26, "HISS": 0.25, "r²SCAN": -0.15}, {"member": "Cl_C–O_i", "note": "It lies on the quasi-cubic site of C. +2 is never the stable charge. Its own record has further notes. At the charge +3 the two parts aren't bonded to each other, but lie on opposite sides of one Si. At the charge +2 the two parts aren't bonded to each other, but lie on opposite sides of one Si.", "HSE06": 1.98, "DD-r²SCAN": 2.08, "HISS": 2.35, "r²SCAN": 1.51}], "agreement": {"margin": 0.03, "all methods": {"on_each_member's_sign": {"agree": 1, "disagree": 1}, "on_each_pair's_order": {"agree": 1, "disagree": 0}}, "DD-r²SCAN against HSE06": {"on_each_member's_sign": {"agree": 2, "disagree": 0}, "on_each_pair's_order": {"agree": 1, "disagree": 0}, "mean_difference": 0.135, "mean_absolute_difference_as_percent_of_the_mean_size": 13.0, "mean_absolute_difference_in_changes_between_members_as_percent_of_their_mean_size": 3.7}, "HISS against HSE06": {"on_each_member's_sign": {"agree": 2, "disagree": 0}, "on_each_pair's_order": {"agree": 1, "disagree": 0}, "mean_difference": 0.265, "mean_absolute_difference_as_percent_of_the_mean_size": 25.6, "mean_absolute_difference_in_changes_between_members_as_percent_of_their_mean_size": 11.1}, "r²SCAN against HSE06": {"on_each_member's_sign": {"agree": 1, "disagree": 1}, "on_each_pair's_order": {"agree": 1, "disagree": 0}, "mean_difference": -0.355, "mean_absolute_difference_as_percent_of_the_mean_size": 34.3, "mean_absolute_difference_in_changes_between_members_as_percent_of_their_mean_size": 12.2}}}, {"quantity": "the mean of the two charges' relaxation energies, in eV", "methods_and_checks": ["DFT, in supercells of 120 to 224 sites, with the screened hybrid HSE06, r²SCAN with 1/ε∞ of exact exchange (DD-r²SCAN), the middle-range hybrid HISS and plain r²SCAN. Each has its own band edges and its own curves, along the line between the two charges' minima. A small v is a vacancy. These missed their lab check: 20 in HSE06, mostly in GaN, were too large by 0.17 eV on average (53% of their mean), as an offset and not a factor, though changes within a host were good to 28%."], "members": [{"member": "Si_C–O_i", "note": "It lies on the quasi-cubic site of C. +3 is never the stable charge.", "HSE06": 0.51, "DD-r²SCAN": 0.53, "HISS": 0.57, "r²SCAN": 0.47}, {"member": "Cl_C–O_i", "note": "It lies on the quasi-cubic site of C. +2 is never the stable charge. Its own record has further notes. At the charge +3 the two parts aren't bonded to each other, but lie on opposite sides of one Si. At the charge +2 the two parts aren't bonded to each other, but lie on opposite sides of one Si.", "HSE06": 0.44, "DD-r²SCAN": 0.55, "HISS": 0.57, "r²SCAN": 0.44}], "agreement": {"margin": 0.03, "all methods": {"on_each_member's_sign": {"agree": 2, "disagree": 0}, "on_each_pair's_order": {"agree": 0, "disagree": 0, "too_close_to_tell": 1}}, "DD-r²SCAN against HSE06": {"on_each_member's_sign": {"agree": 2, "disagree": 0}, "on_each_pair's_order": {"agree": 0, "disagree": 0, "too_close_to_tell": 1}, "mean_difference": 0.065, "mean_absolute_difference_as_percent_of_the_mean_size": 13.7, "mean_absolute_difference_in_changes_between_members_as_percent_of_their_mean_size": 128.6}, "HISS against HSE06": {"on_each_member's_sign": {"agree": 2, "disagree": 0}, "on_each_pair's_order": {"agree": 0, "disagree": 0, "too_close_to_tell": 1}, "mean_difference": 0.095, "mean_absolute_difference_as_percent_of_the_mean_size": 20.0, "mean_absolute_difference_in_changes_between_members_as_percent_of_their_mean_size": 100.0}, "r²SCAN against HSE06": {"on_each_member's_sign": {"agree": 2, "disagree": 0}, "on_each_pair's_order": {"agree": 0, "disagree": 0, "too_close_to_tell": 1}, "mean_difference": -0.02, "mean_absolute_difference_as_percent_of_the_mean_size": 4.2, "mean_absolute_difference_in_changes_between_members_as_percent_of_their_mean_size": 57.1}}}, {"quantity": "the classical barrier to capturing a hole, in eV, where the level is in the gap and the curves give one under 2.5", "methods_and_checks": ["DFT, in supercells of 120 to 224 sites, with the screened hybrid HSE06, r²SCAN with 1/ε∞ of exact exchange (DD-r²SCAN), the middle-range hybrid HISS and plain r²SCAN. Each has its own band edges and its own curves, along the line between the two charges' minima. A small v is a vacancy. These missed their lab check: half of 16 in HSE06 were 0.12 to 2.3 eV where the measured activation energy is under 0.09, so a high one doesn't show that the real capture is slow."], "members": [{"member": "Si_C–O_i", "note": "It lies on the quasi-cubic site of C. +3 is never the stable charge.", "HSE06": 0.09, "DD-r²SCAN": 0.03, "HISS": 0.04}, {"member": "Cl_C–O_i", "note": "It lies on the quasi-cubic site of C. +2 is never the stable charge. Its own record has further notes. At the charge +3 the two parts aren't bonded to each other, but lie on opposite sides of one Si. At the charge +2 the two parts aren't bonded to each other, but lie on opposite sides of one Si. HSE06's, DD-r²SCAN's and HISS's rest on an extended curve."}]}]}